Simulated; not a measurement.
{"formula": "SrCu2O2", "space_group": "I4_1/amd", "property": "cell", "units": {"volume": "Å³ per atom", "a": "Å", "c": "Å"}, "notes": ["A calculated cell leaves out zero-point and thermal expansion, unless its method names them.", "The starting structure is a calculated one from the Materials Project, with 10 atoms in the primitive cell.", "A method without structure_from relaxed the crystal itself. Its time sums all of its runs on this crystal, with any search of magnetic orders. A method with structure_from starts from that ground state, whose runs its time leaves out, and so does one with relaxed_again_from, which then relaxes the crystal by its own method. Runs on elements and free atoms, which many crystals share, are mostly left out too. Machines differ, so like runs' times can differ severalfold. K-points are counted before symmetry."], "calculated": {"the local density approximation": [{"method": "LDA", "program": "our DFT code", "values": {"volume": 13.7, "a": 5.328, "c": 9.653}, "vCPU_hours": 0.043, "longest_run": "Our DFT code, LDA single point with band energies (10 atoms, 75 k-points, bands at 61 k-points): 10 s on 4 vCPUs (AMD EPYC)"}], "GGAs": [{"method": "AM05", "program": "VASP 6.6.1", "values": {"volume": 14.48, "a": 5.451, "c": 9.748}}, {"method": "BLYP", "program": "our DFT code", "values": {"volume": 15.94, "a": 5.695, "c": 9.83}, "vCPU_hours": 0.04, "longest_run": "Our DFT code, BLYP single point (10 atoms, 245 k-points): 9 s on 4 vCPUs (AMD EPYC)"}, {"method": "PBE", "program": "VASP 6.6.1", "values": {"volume": 15.16, "a": 5.554, "c": 9.831}}, {"method": "PBE", "program": "our DFT code", "values": {"volume": 15.14, "a": 5.554, "c": 9.815}, "vCPU_hours": 0.04, "longest_run": "Our DFT code, PBE single point with band energies (10 atoms, 75 k-points, bands at 61 k-points): 11 s on 4 vCPUs (AMD EPYC)"}, {"method": "PBEsol", "program": "our DFT code", "values": {"volume": 14.29, "a": 5.418, "c": 9.736}, "vCPU_hours": 0.037, "longest_run": "Our DFT code, PBEsol single point with band energies (10 atoms, 75 k-points, bands at 61 k-points): 9 s on 4 vCPUs (AMD EPYC)"}, {"method": "PBEsol", "program": "VASP 6.6.1", "values": {"volume": 14.33, "a": 5.422, "c": 9.751}}, {"method": "revPBE", "program": "our DFT code", "values": {"volume": 15.65, "a": 5.637, "c": 9.852}, "vCPU_hours": 0.04, "longest_run": "Our DFT code, revPBE single point (10 atoms, 245 k-points): 9 s on 4 vCPUs (AMD EPYC)"}, {"method": "RPBE", "program": "our DFT code", "values": {"volume": 15.85, "a": 5.669, "c": 9.866}, "vCPU_hours": 0.042, "longest_run": "Our DFT code, RPBE single point (10 atoms, 245 k-points): 9 s on 4 vCPUs (AMD EPYC)"}], "GGAs with dispersion forces": [{"method": "BEEF-vdW", "program": "VASP 6.6.1", "values": {"volume": 15.55, "a": 5.606, "c": 9.892}}, {"method": "optB86b-vdW", "program": "VASP 6.6.1", "values": {"volume": 14.61, "a": 5.446, "c": 9.851}}, {"method": "optB88-vdW", "program": "VASP 6.6.1", "values": {"volume": 14.84, "a": 5.486, "c": 9.866}}, {"method": "PBE+D3", "program": "our DFT code", "values": {"volume": 14.49, "a": 5.432, "c": 9.822}, "vCPU_hours": 0.041, "longest_run": "Our DFT code, PBE+D3 single point with band energies (10 atoms, 75 k-points, bands at 61 k-points): 11 s on 4 vCPUs (AMD EPYC)"}, {"method": "rev-vdW-DF2", "program": "VASP 6.6.1", "values": {"volume": 14.7, "a": 5.465, "c": 9.845}}, {"method": "revPBE+D3", "program": "our DFT code", "values": {"volume": 14.39, "a": 5.401, "c": 9.868}, "vCPU_hours": 0.039, "longest_run": "Our DFT code, revPBE+D3 single point with band energies (10 atoms, 75 k-points, bands at 61 k-points): 9 s on 4 vCPUs (Intel Xeon)"}, {"method": "rVV10", "program": "VASP 6.6.1", "values": {"volume": 15.16, "a": 5.537, "c": 9.89}}, {"method": "vdW-DF-cx", "program": "VASP 6.6.1", "values": {"volume": 14.4, "a": 5.413, "c": 9.831}}, {"method": "vdW-DF2", "program": "VASP 6.6.1", "values": {"volume": 16.19, "a": 5.697, "c": 9.979}}, {"method": "vdW-DF3-opt2", "program": "VASP 6.6.1", "values": {"volume": 14.6, "a": 5.45, "c": 9.834}}], "meta-GGAs": [{"method": "LAK", "program": "VASP 6.6.1", "values": {"volume": 15.33, "a": 5.562, "c": 9.91}}, {"method": "MS2", "program": "VASP 6.6.1", "values": {"volume": 14.57, "a": 5.455, "c": 9.789}}, {"method": "revTPSS", "program": "VASP 6.6.1", "values": {"volume": 14.44, "a": 5.407, "c": 9.877}}, {"method": "r²SCAN", "program": "our DFT code", "values": {"volume": 14.6, "a": 5.459, "c": 9.795}, "vCPU_hours": 0.048, "longest_run": "Our DFT code, r²SCAN relaxation (10 atoms, 75 k-points, 4 steps): 12 s on 4 vCPUs (Intel Xeon 6975P-C)"}, {"method": "r²SCAN", "program": "VASP 6.6.1", "values": {"volume": 14.6, "a": 5.458, "c": 9.803}}, {"method": "r²SCAN", "program": "ABINIT 10.8.3", "values": {"volume": 14.63, "a": 5.46, "c": 9.815}}, {"method": "r²SCAN+D3", "program": "our DFT code", "values": {"volume": 14.31, "a": 5.406, "c": 9.793}, "vCPU_hours": 0.047, "longest_run": "Our DFT code, r²SCAN+D3 single point with band energies (10 atoms, 75 k-points, bands at 61 k-points): 13 s on 4 vCPUs (Intel Xeon)"}, {"method": "r²SCAN+D4", "program": "our DFT code", "values": {"volume": 14.42, "a": 5.427, "c": 9.791}, "vCPU_hours": 0.047, "longest_run": "Our DFT code, r²SCAN+D4 single point with band energies (10 atoms, 75 k-points, bands at 61 k-points): 14 s on 4 vCPUs (Intel Xeon)"}, {"method": "r²SCAN+rVV10", "program": "our DFT code", "values": {"volume": 14.35, "a": 5.411, "c": 9.798}, "vCPU_hours": 0.049, "longest_run": "Our DFT code, r²SCAN+rVV10 single point with band energies (10 atoms, 75 k-points, bands at 61 k-points): 15 s on 4 vCPUs (Intel Xeon)"}, {"method": "SCAN", "program": "VASP 6.6.1", "values": {"volume": 14.45, "a": 5.434, "c": 9.787}}], "hybrid functionals": [{"method": "B3LYP", "program": "our DFT code", "values": {"volume": 15.47, "a": 5.618, "c": 9.802}, "vCPU_hours": 0.19, "longest_run": "Our DFT code, B3LYP relaxation (10 atoms, 32 k-points, 6 steps): 18 s on 16 vCPUs (AMD EPYC)"}, {"method": "HSE06", "program": "our DFT code", "values": {"volume": 14.8, "a": 5.498, "c": 9.792}, "vCPU_hours": 0.18, "longest_run": "Our DFT code, HSE06 relaxation (10 atoms, 32 k-points, 4 steps): 14 s on 16 vCPUs (AMD EPYC)"}, {"method": "HSE06+D3", "program": "our DFT code", "values": {"volume": 14.01, "a": 5.348, "c": 9.794}, "vCPU_hours": 0.18, "longest_run": "Our DFT code, HSE06+D3 relaxation (10 atoms, 32 k-points, 5 steps): 14 s on 16 vCPUs (AMD EPYC)"}, {"method": "HSEsol", "program": "our DFT code", "values": {"volume": 14.22, "a": 5.407, "c": 9.728}, "vCPU_hours": 0.31, "longest_run": "Our DFT code, HSEsol relaxation (10 atoms, 32 k-points, 5 steps): 39 s on 16 vCPUs (AMD EPYC)"}, {"method": "PBE0", "program": "our DFT code", "values": {"volume": 14.79, "a": 5.494, "c": 9.795}, "vCPU_hours": 0.23, "longest_run": "Our DFT code, PBE0 relaxation (10 atoms, 32 k-points, 4 steps): 19 s on 16 vCPUs (AMD EPYC)"}, {"method": "r²SCAN0", "program": "our DFT code", "values": {"volume": 14.48, "a": 5.435, "c": 9.801}, "vCPU_hours": 0.23, "longest_run": "Our DFT code, r²SCAN0 relaxation (10 atoms, 32 k-points, 5 steps): 21 s on 16 vCPUs (AMD EPYC)"}, {"method": "r²SCANh", "program": "our DFT code", "values": {"volume": 14.55, "a": 5.45, "c": 9.796}, "vCPU_hours": 0.16, "longest_run": "Our DFT code, r²SCANh relaxation (10 atoms, 32 k-points, 4 steps): 15 s on 16 vCPUs (AMD EPYC)"}]}, "without_a_value": [{"methods": ["r²SCAN-L in VASP"], "why": "Our set-up doesn't run it."}, {"methods": ["OFR2 in VASP"], "why": "Our set-up doesn't run it."}]}